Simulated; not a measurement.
{"formula": "Ba3Sr3Ca", "space_group": "P6_3/m", "property": "plasma frequency and Fermi velocity", "method": {"name": "r²SCAN", "program": "The DFT code and BoltzTraP2 26.3.1", "known_error": "In our tests on 28 metals, its plasma frequencies missed the measured ones by 13% in the median and were mostly too high, most of all in the magnets Fe and FeSn, at 1.7 and 2.6 times the measured."}, "notes": ["BoltzTraP2 interpolated the bands from 4644 irreducible k-points. The sums over the Fermi surface are at 300 K, without spin–orbit coupling. The plasma frequency is Drude's, unscreened. All electrons are taken to have one mean free path λ, which isn't calculated. Correlations that make electrons heavier are left out.", "These are the figures of the magnetic order that is given, and can change much with that order."], "caution": "The crystal's structure or ground state is in some doubt; see the notes after the results.", "values": {"plasma_frequency_eV": 0.78, "rms_fermi_velocity_1e5_m_per_s": 2.02, "resistivity_times_mean_free_path_1e-16_ohm_m2": 183, "lowest_plasma_frequency_eV": 0.56, "highest_plasma_frequency_eV": 1.09, "resistivity_times_mean_free_path_along_best_axis_1e-16_ohm_m2": 97.5, "resistivity_times_mean_free_path_along_worst_axis_1e-16_ohm_m2": 328}, "structure": {"cell": {"a": 11.593, "c": 7.002}, "sites": [["Ba", "6h", 0.0583, 0.2502, 0.25], ["Sr", "6h", 0.4867, 0.3871, 0.25], ["Ca", "2c", "1/3", "2/3", 0.25]], "relaxed_in": "r²SCAN", "starting_structure": "a calculated one from the Alexandria database"}, "ground_state": {"method": "r²SCAN", "program": "dft", "energy_above_hull_meV_per_atom": 0, "magnetic_order": "ferromagnetic", "kind_of_order_is_decided_in_this_method": false}, "notes_on_the_results": {"notes": ["The plasma frequency is 0.56 eV in the ab plane and 1.09 along c, with a root mean square of 0.78.", "The resistivity times λ is 328 × 10⁻¹⁶ Ω m² in the ab plane and 97.5 along c, with a harmonic mean of 183.", "The mean plasma frequency is 0.73 eV for the majority spin and 0.26 eV for the minority spin, which add in squares. In these sums the two spins have 0.26 and 0.07 states per eV and atom, with root-mean-square velocities of 2.13 and 1.50 × 10⁵ m/s. With one relaxation time, the current's spin polarisation is 78%, in favour of the majority spin.", "The remaining notes are on the crystal's structure and ground state.", "DFT often gives a metal weak moments that the real one lacks, so this one's may not be real."]}, "run_times": {"this_property": ["r²SCAN single point with band energies, 19 runs (14 atoms, 175 k-points, spin-polarised): from 42 s (bands at 16 k-points) to 4.0 min (bands at 774 k-points) on 16 vCPUs (AMD EPYC), summing to 48 min.", "BoltzTraP2, band interpolation and Boltzmann transport, 6 runs (14 atoms): from 4 s (25 bands, 16 irreducible k-points) to 39 s (26 bands, 1,634 irreducible k-points) on 4 vCPUs (AMD EPYC), summing to 70 s.", "BoltzTraP2, band interpolation and Boltzmann transport (14 atoms, 26 bands, 4,644 irreducible k-points): 2.1 min on 32 vCPUs (AMD EPYC).", "Together these used 14 vCPU-hours."]}}